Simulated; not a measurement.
{"formula": "Ag5ZnGa", "space_group": "P4/mmm", "property": "optical response and colour of a metal", "method": {"name": "r²SCAN", "program": "dft", "known_error": "In our tests on 21 metals, its reflectance near 633 nm missed the measured one by 4 percentage points in the median, but by 19 to 28 in copper, TiN and AuAl₂, and in an earlier test by 38 in VN."}, "notes": ["The spectrum is that of independent particles, without local fields or spin–orbit coupling. The free electrons' damping isn't calculated, but taken as 0.1 eV. The transitions between bands are smeared by 0.1 eV, and their lifetimes, which would smooth peaks and dips, are left out.", "A reflectance is a flat surface's at normal incidence, and the colour is that of its mirror reflection in daylight. They and ε are means over polarisations. The film is free-standing and has that mean ε, and the sunlight is AM1.5G. The sphere is far smaller than the wavelength, and a value for a range is a mean over photon energy. The dip is the lowest clear local minimum from 390 to 750 nm, and its place is only rough.", "r²SCAN puts the filled d bands of Ag too high, so any transitions from them begin too low, in a true metal by some tenths of an eV.", "The lowest plasmon is taken as the first energy at which ε₁ rises through zero with an ε₂ under 2, or under 5 if that zero is sharp."], "values": {"unscreened_plasma_energy_of_free_electrons_eV": 8.11, "least_unscreened_plasma_energy_over_polarisations_eV": 7.61, "polarisation_of_plasmon_and_onset": "none, as they are those of the mean ε", "lowest_plasmon_eV": null, "interband_onset_eV": null, "reflectance_percent": {"450 nm": 81, "550 nm": 89, "633 nm": 89, "650 nm": 89}, "permittivity_at_633_nm": {"ε1": -20, "ε2": 6.0}, "dip_in_reflectance": {"wavelength_nm": 400, "reflectance_percent": 43}, "interband_ε2": {"0.5 eV": 82, "0.75 eV": 35, "1 eV": 18, "1.25 eV": 10, "1.5 eV": 7.5, "2 eV": 4.7, "3 eV": 3.3, "5 eV": 4.0}, "plasmonic_quality_−ε1/ε2_at_633_nm": 3.3, "colour_CIELAB": {"L*": 95, "a*": -3, "b*": 8, "C*": 8}, "sunlight_absorbed_by_an_opaque_piece_percent": 13, "daylight_through_a_10_nm_film_percent": 44, "width_of_hyperbolic_range_eV": 0.0, "absorption_of_a_small_sphere_in_water_um2_per_um3": {"400 to 700 nm": 32, "700 to 1350 nm": 1.2}, "mean_interband_ε2_from_800_to_2500_nm": 26}, "structure": {"cell": {"a": 4.206, "c": 6.96}, "sites": [["Ag", "1a", 0, 0, 0], ["Ag", "4i", 0, 0.5, 0.277], ["Zn", "1b", 0, 0, 0.5], ["Ga", "1c", 0.5, 0.5, 0]], "relaxed_in": "r²SCAN", "starting_structure": "a calculated one from the Alexandria database"}, "ground_state": {"method": "r²SCAN", "program": "dft", "energy_above_hull_meV_per_atom": 111, "magnetic_order": "none"}, "notes_on_the_results": {"notes": ["The free electrons' plasma energy is 8.11 eV (8.3 across c and 7.6 along c). The mean ε₁ first rises through zero at 7.77 eV, but with an ε₂ of 2.0 that is too damped to count as a plasmon. With such a loss a zero counts only if its width is under a fifth of its energy, and this one's width is 4.65 eV. The mean ε has no plasmon up to 23 eV.", "Up to 8 eV, the mean ε₂ of the transitions between bands has a local peak of 5.9 at 3.3 eV. It is already over 1 at 0.3 eV, the lowest energy that is looked at, so no onset is given.", "At 633 nm, by axis, ε is −20 + 3.1i across c and −19 + 12i along c. Depending on the polarisation, it reflects 94% across c and 80% along c, a contrast of 13 points by the unrounded values.", "Between 0.5 and 5 eV, a small sphere of it in water absorbs with its most prominent peak at 2.90 eV, where its cross-section for each volume is 130 μm² per μm³ and ε is −4.1 + 2.0i for the polarisation that absorbs most. The sphere's plasmon needs ε₁ near −3.5 and a small ε₂.", "From 7.64 eV to 8 eV, the highest that is looked at, ε₁ is negative for one polarisation and positive for another. But to count as hyperbolic it has to be larger in size than ε₂ in both, and no such range is 0.05 eV wide. Within that stretch it comes nearest at 7.82 eV, where ε is 0.14 + 2.0i across c and −0.15 + 2.0i along c."]}, "run_times": {"this_property": ["r²SCAN single point with independent-particle optics (7 atoms, 500 k-points, 100 bands, k·p interpolation between the k-points): 2.3 min on 4 vCPUs (Intel Xeon)."]}}